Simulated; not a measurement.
{"material": "amorphous Ga₀.₅Ta₀.₅O₁.₄₅N₀.₃₆ on GaN", "family": "amorphous insulators on GaN and silicon carbide", "design": {"channel": "GaN", "host": "Ga", "guest": "Ta", "share": 0.5, "nitrogen": 0.2}, "what": "one periodic stack of amorphous Ga₀.₅Ta₀.₅O₁.₄₅N₀.₃₆ and GaN(0001), with two interfaces", "formula": "Ga140Ta20H18N136O65", "method": "Quenched from the melt with the learned potential PET-MAD, and partly relaxed in r²SCAN with the channel's inner planes held. The barriers use this stack's line-up, HSE06 edges for the channel, and dielectric-dependent PBE0 edges for the vibrating glass. The channel is two mirrored halves, whose backs are capped with hydrogen and face each other across a gap.", "check_against_measurements": {"summary": "Barriers for holes were compared with 18 photoemission values from three groups, mostly of simple oxides on GaN. A change of insulator within one group's values was 0.63 eV off, against 1.03 eV for predicting no change, but among the metal oxides alone it was hardly better than predicting no change. Barriers for electrons failed the same check (1.6 eV off, no better than no change), and oxynitrides, the interface's own dipole and the other properties are unchecked.", "properties": {"barrier for holes": {"bar": "missed, with an error in a change of 0.63 eV, where 0.5 was allowed and predicting no change gives 1.03", "least_change_taken_as_resolved": "0.65 eV"}}, "failed": {"barrier for electrons": "an error in a change of 1.63 eV, against a bar of 0.50 and 1.60 for predicting no change"}}, "known_limit": "Against 12 measured cases on GaN and SiC, ten of this method's conduction edges were within about 0.8 eV, as often high as low. MgO's was about 3 eV too low, and that of an oxide of Al and Ti 1.5 eV too high. So a change in the barrier for electrons between insulators was no better than predicting none.", "caveats": ["By our own rule, a cell is partly crystallised if its cations' strongest Bragg peak is over half a perfect crystal's. Glassy ones have 0.15 to 0.4 of it, and some lie between.", "The hybrid's gaps of these glasses can miss those of real films by about 2 eV either way. Silica's is 9.9 eV against a measured 8.9 (Afanas'ev and Stesmans, 2000), and MgO's barriers on GaN are 2.3 eV for holes and 0.1 for electrons, against a measured 1.2 and 2.8 (Supardan and colleagues, 2019)."], "against_photoemission": "This very pair wasn't compared. In the check's Ga₂O₃ on GaN, the insulator's conduction edge over the channel's valence edge is 0.38 eV below one group's measured value, and the barrier for holes is within 0.1 eV of one group's measured value. In the check's Ta₂O₅ on GaN, the insulator's conduction edge over the channel's valence edge is 0.78 eV above one group's measured value, and the barrier for holes is 0.44 eV above one group's measured value. Nitrogen moves the valence edge, and this design may miss by another amount.", "quench_ps": 13.8, "partly_crystallised": false, "strongest_bragg_peak_of_the_cations": 0.319, "barriers_ev": {"electrons": 1.26, "holes": 0.266}, "r2scan_gap_at_one_k_point_ev": 2.05, "largest_force_left_ev_angstrom": 0.06, "structure_from_learned_potential": {"lattice_angstrom": [[9.567, 5.524, 0.0], [-9.567, 5.524, 0.0], [0.0, 0.0, 46.638]], "sites_fractional": [["Ga", 0.9967, 0.5027, 0.5999], ["Ga", 0.1638, 0.831, 0.6041], ["Ga", 0.9981, 0.0004, 0.6017], ["Ga", 0.1661, 0.3363, 0.5987], ["Ga", 0.3321, 0.6729, 0.6003], ["Ga", 0.3287, 0.1632, 0.6016], ["Ga", 0.4971, 0.4994, 0.5996], ["Ga", 0.6659, 0.8347, 0.604], ["Ga", 0.5009, 0.0016, 0.6015], ["Ga", 0.663, 0.3341, 0.6009], ["Ga", 0.8307, 0.6688, 0.6015], ["Ga", 0.8335, 0.1681, 0.5989], ["N", 0.1637, 0.6689, 0.5871], ["N", 0.3312, 0.9971, 0.5888], ["N", 0.1647, 0.1666, 0.5873], ["N", 0.3325, 0.5048, 0.5876], ["N", 0.5032, 0.8374, 0.5879], ["N", 0.4948, 0.33, 0.5871], ["N", 0.6633, 0.6685, 0.588], ["N", 0.8323, 0.9988, 0.5876], ["N", 0.6664, 0.1697, 0.5875], ["N", 0.8276, 0.5003, 0.5873], ["N", 0.9991, 0.8348, 0.5883], ["N", 0.9996, 0.337, 0.5871], ["Ga", 0.1663, 0.6678, 0.5458], ["Ga", 0.3326, 0.9989, 0.5465], ["Ga", 0.1664, 0.1657, 0.5456], ["Ga", 0.3337, 0.5012, 0.5455], ["Ga", 0.5016, 0.8343, 0.5461], ["Ga", 0.4992, 0.3324, 0.5456], ["Ga", 0.6668, 0.6678, 0.5461], ["Ga", 0.8331, 0.9987, 0.5459], ["Ga", 0.6662, 0.1671, 0.5456], ["Ga", 0.8322, 0.5001, 0.5457], ["Ga", 0.0004, 0.8335, 0.5464], ["Ga", 0.9999, 0.3341, 0.5452], ["N", 0.0, 0.5, 0.5322], ["N", 0.1667, 0.8333, 0.5322], ["N", 0.0, 0.0, 0.5322], ["N", 0.1667, 0.3333, 0.5322], ["N", 0.3333, 0.6667, 0.5322], ["N", 0.3333, 0.1667, 0.5322], ["N", 0.5, 0.5, 0.5322], ["N", 0.6667, 0.8333, 0.5322], ["N", 0.5, 0.0, 0.5322], ["N", 0.6667, 0.3333, 0.5322], ["N", 0.8333, 0.6667, 0.5322], ["N", 0.8333, 0.1667, 0.5322], ["Ga", 0.0, 0.5, 0.4902], ["Ga", 0.1667, 0.8333, 0.4902], ["Ga", 0.0, 0.0, 0.4902], ["Ga", 0.1667, 0.3333, 0.4902], ["Ga", 0.3333, 0.6667, 0.4902], ["Ga", 0.3333, 0.1667, 0.4902], ["Ga", 0.5, 0.5, 0.4902], ["Ga", 0.6667, 0.8333, 0.4902], ["Ga", 0.5, 0.0, 0.4902], ["Ga", 0.6667, 0.3333, 0.4902], ["Ga", 0.8333, 0.6667, 0.4902], ["Ga", 0.8333, 0.1667, 0.4902], ["N", 0.1667, 0.6667, 0.4765], ["N", 0.3333, 1.0, 0.4765], ["N", 0.1667, 0.1667, 0.4765], ["N", 0.3333, 0.5, 0.4765], ["N", 0.5, 0.8333, 0.4765], ["N", 0.5, 0.3333, 0.4765], ["N", 0.6667, 0.6667, 0.4765], ["N", 0.8333, 1.0, 0.4765], ["N", 0.6667, 0.1667, 0.4765], ["N", 0.8333, 0.5, 0.4765], ["N", 0.0, 0.8333, 0.4765], ["N", 1.0, 0.3333, 0.4765], ["Ga", 0.1667, 0.6667, 0.4345], ["Ga", 0.3333, 1.0, 0.4345], ["Ga", 0.1667, 0.1667, 0.4345], ["Ga", 0.3333, 0.5, 0.4345], ["Ga", 0.5, 0.8333, 0.4345], ["Ga", 0.5, 0.3333, 0.4345], ["Ga", 0.6667, 0.6667, 0.4345], ["Ga", 0.8333, 1.0, 0.4345], ["Ga", 0.6667, 0.1667, 0.4345], ["Ga", 0.8333, 0.5, 0.4345], ["Ga", 0.0, 0.8333, 0.4345], ["Ga", 1.0, 0.3333, 0.4345], ["N", 0.0, 0.5, 0.4208], ["N", 0.1667, 0.8333, 0.4208], ["N", 0.0, 0.0, 0.4208], ["N", 0.1667, 0.3333, 0.4208], ["N", 0.3333, 0.6667, 0.4208], ["N", 0.3333, 0.1667, 0.4208], ["N", 0.5, 0.5, 0.4208], ["N", 0.6667, 0.8333, 0.4208], ["N", 0.5, 0.0, 0.4208], ["N", 0.6667, 0.3333, 0.4208], ["N", 0.8333, 0.6667, 0.4208], ["N", 0.8333, 0.1667, 0.4208], ["Ga", 0.0, 0.5, 0.3788], ["Ga", 0.1667, 0.8333, 0.3788], ["Ga", 0.0, 0.0, 0.3788], ["Ga", 0.1667, 0.3333, 0.3788], ["Ga", 0.3333, 0.6667, 0.3788], ["Ga", 0.3333, 0.1667, 0.3788], ["Ga", 0.5, 0.5, 0.3788], ["Ga", 0.6667, 0.8333, 0.3788], ["Ga", 0.5, 0.0, 0.3788], ["Ga", 0.6667, 0.3333, 0.3788], ["Ga", 0.8333, 0.6667, 0.3788], ["Ga", 0.8333, 0.1667, 0.3788], ["N", 0.1667, 0.6667, 0.3651], ["N", 0.3333, 1.0, 0.3651], ["N", 0.1667, 0.1667, 0.3651], ["N", 0.3333, 0.5, 0.3651], ["N", 0.5, 0.8333, 0.3651], ["N", 0.5, 0.3333, 0.3651], ["N", 0.6667, 0.6667, 0.3651], ["N", 0.8333, 1.0, 0.3651], ["N", 0.6667, 0.1667, 0.3651], ["N", 0.8333, 0.5, 0.3651], ["N", 0.0, 0.8333, 0.3651], ["N", 1.0, 0.3333, 0.3651], ["H", 0.3333, 1.0, 0.3433], ["H", 0.1667, 0.1667, 0.3433], ["H", 0.3333, 0.5, 0.3433], ["H", 0.5, 0.8333, 0.3433], ["H", 0.6667, 0.6667, 0.3433], ["H", 0.6667, 0.1667, 0.3433], ["H", 0.8333, 0.5, 0.3433], ["H", 0.0, 0.8333, 0.3433], ["H", 1.0, 0.3333, 0.3433], ["Ga", 0.0019, 0.5017, 0.0016], ["Ga", 0.1726, 0.8343, 0.0], ["Ga", 0.0068, 0.0024, 0.9991], ["Ga", 0.1736, 0.3328, 0.0008], ["Ga", 0.332, 0.6608, 0.9959], ["Ga", 0.3432, 0.167, 0.0019], ["Ga", 0.503, 0.4985, 0.0008], ["Ga", 0.6723, 0.8345, 0.9993], ["Ga", 0.5047, 0.0012, 0.0012], ["Ga", 0.6713, 0.3347, 0.998], ["Ga", 0.8339, 0.669, 0.9996], ["Ga", 0.8397, 0.1695, 0.0033], ["N", 0.1709, 0.6669, 0.0131], ["N", 0.3382, 0.9985, 0.0148], ["N", 0.1735, 0.1671, 0.0145], ["N", 0.3374, 0.5013, 0.0135], ["N", 0.5007, 0.8297, 0.0117], ["N", 0.5076, 0.3346, 0.0145], ["N", 0.6672, 0.6684, 0.0139], ["N", 0.8385, 0.9997, 0.0137], ["N", 0.67, 0.1691, 0.0142], ["N", 0.8338, 0.5022, 0.0135], ["N", 0.0048, 0.8342, 0.0128], ["N", 0.008, 0.3361, 0.0144], ["Ga", 0.1682, 0.6671, 0.0552], ["Ga", 0.3338, 0.9997, 0.0562], ["Ga", 0.1674, 0.1667, 0.0558], ["Ga", 0.3341, 0.5009, 0.0553], ["Ga", 0.4996, 0.8318, 0.0546], ["Ga", 0.5015, 0.3337, 0.0558], ["Ga", 0.6667, 0.667, 0.0556], ["Ga", 0.8341, 0.9991, 0.0557], ["Ga", 0.6664, 0.1676, 0.0559], ["Ga", 0.8325, 0.5001, 0.0554], ["Ga", 0.0008, 0.8335, 0.0551], ["Ga", 0.0018, 0.3341, 0.0562], ["N", 0.0, 0.5, 0.0694], ["N", 0.1667, 0.8333, 0.0694], ["N", 0.0, 0.0, 0.0694], ["N", 0.1667, 0.3333, 0.0694], ["N", 0.3333, 0.6667, 0.0694], ["N", 0.3333, 0.1667, 0.0694], ["N", 0.5, 0.5, 0.0694], ["N", 0.6667, 0.8333, 0.0694], ["N", 0.5, 0.0, 0.0694], ["N", 0.6667, 0.3333, 0.0694], ["N", 0.8333, 0.6667, 0.0694], ["N", 0.8333, 0.1667, 0.0694], ["Ga", 0.0, 0.5, 0.1114], ["Ga", 0.1667, 0.8333, 0.1114], ["Ga", 0.0, 0.0, 0.1114], ["Ga", 0.1667, 0.3333, 0.1114], ["Ga", 0.3333, 0.6667, 0.1114], ["Ga", 0.3333, 0.1667, 0.1114], ["Ga", 0.5, 0.5, 0.1114], ["Ga", 0.6667, 0.8333, 0.1114], ["Ga", 0.5, 0.0, 0.1114], ["Ga", 0.6667, 0.3333, 0.1114], ["Ga", 0.8333, 0.6667, 0.1114], ["Ga", 0.8333, 0.1667, 0.1114], ["N", 0.1667, 0.6667, 0.1251], ["N", 0.3333, 1.0, 0.1251], ["N", 0.1667, 0.1667, 0.1251], ["N", 0.3333, 0.5, 0.1251], ["N", 0.5, 0.8333, 0.1251], ["N", 0.5, 0.3333, 0.1251], ["N", 0.6667, 0.6667, 0.1251], ["N", 0.8333, 1.0, 0.1251], ["N", 0.6667, 0.1667, 0.1251], ["N", 0.8333, 0.5, 0.1251], ["N", 0.0, 0.8333, 0.1251], ["N", 1.0, 0.3333, 0.1251], ["Ga", 0.1667, 0.6667, 0.1671], ["Ga", 0.3333, 1.0, 0.1671], ["Ga", 0.1667, 0.1667, 0.1671], ["Ga", 0.3333, 0.5, 0.1671], ["Ga", 0.5, 0.8333, 0.1671], ["Ga", 0.5, 0.3333, 0.1671], ["Ga", 0.6667, 0.6667, 0.1671], ["Ga", 0.8333, 1.0, 0.1671], ["Ga", 0.6667, 0.1667, 0.1671], ["Ga", 0.8333, 0.5, 0.1671], ["Ga", 0.0, 0.8333, 0.1671], ["Ga", 1.0, 0.3333, 0.1671], ["N", 0.0, 0.5, 0.1808], ["N", 0.1667, 0.8333, 0.1808], ["N", 0.0, 0.0, 0.1808], ["N", 0.1667, 0.3333, 0.1808], ["N", 0.3333, 0.6667, 0.1808], ["N", 0.3333, 0.1667, 0.1808], ["N", 0.5, 0.5, 0.1808], ["N", 0.6667, 0.8333, 0.1808], ["N", 0.5, 0.0, 0.1808], ["N", 0.6667, 0.3333, 0.1808], ["N", 0.8333, 0.6667, 0.1808], ["N", 0.8333, 0.1667, 0.1808], ["Ga", 0.0, 0.5, 0.2228], ["Ga", 0.1667, 0.8333, 0.2228], ["Ga", 0.0, 0.0, 0.2228], ["Ga", 0.1667, 0.3333, 0.2228], ["Ga", 0.3333, 0.6667, 0.2228], ["Ga", 0.3333, 0.1667, 0.2228], ["Ga", 0.5, 0.5, 0.2228], ["Ga", 0.6667, 0.8333, 0.2228], ["Ga", 0.5, 0.0, 0.2228], ["Ga", 0.6667, 0.3333, 0.2228], ["Ga", 0.8333, 0.6667, 0.2228], ["Ga", 0.8333, 0.1667, 0.2228], ["N", 0.1667, 0.6667, 0.2365], ["N", 0.3333, 1.0, 0.2365], ["N", 0.1667, 0.1667, 0.2365], ["N", 0.3333, 0.5, 0.2365], ["N", 0.5, 0.8333, 0.2365], ["N", 0.5, 0.3333, 0.2365], ["N", 0.6667, 0.6667, 0.2365], ["N", 0.8333, 1.0, 0.2365], ["N", 0.6667, 0.1667, 0.2365], ["N", 0.8333, 0.5, 0.2365], ["N", 0.0, 0.8333, 0.2365], ["N", 1.0, 0.3333, 0.2365], ["H", 0.3333, 1.0, 0.2583], ["H", 0.1667, 0.1667, 0.2583], ["H", 0.3333, 0.5, 0.2583], ["H", 0.5, 0.8333, 0.2583], ["H", 0.6667, 0.6667, 0.2583], ["H", 0.6667, 0.1667, 0.2583], ["H", 0.8333, 0.5, 0.2583], ["H", 0.0, 0.8333, 0.2583], ["H", 1.0, 0.3333, 0.2583], ["N", 0.8151, 0.6632, 0.6422], ["O", 0.5547, 0.0403, 0.7497], ["O", 0.5157, 0.4785, 0.9619], ["O", 0.3473, 0.5818, 0.6858], ["O", 0.9737, 0.4764, 0.963], ["O", 0.0162, 0.955, 0.854], ["Ga", 0.6829, 0.0192, 0.6583], ["O", 0.5912, 0.7488, 0.9091], ["N", 0.3574, 0.3072, 0.9139], ["O", 0.0458, 0.037, 0.9607], ["Ga", 0.6556, 0.1839, 0.8882], ["N", 0.5079, 0.1923, 0.9054], ["Ta", 0.3867, 0.2109, 0.803], ["O", 0.1609, 0.4708, 0.7851], ["O", 0.9566, 0.0498, 0.7415], ["Ga", 0.551, 0.7916, 0.829], ["Ga", 0.6559, 0.4965, 0.6573], ["O", 0.5328, 0.0367, 0.6414], ["Ga", 0.0702, 0.1492, 0.8416], ["Ta", 0.598, 0.5377, 0.8299], ["Ta", 0.0526, 0.8796, 0.8872], ["O", 0.4487, 0.4914, 0.8538], ["O", 0.1296, 0.3494, 0.8383], ["O", 0.1727, 0.0454, 0.703], ["O", 0.0051, 0.5222, 0.8396], ["O", 0.8441, 0.1636, 0.6383], ["O", 0.4847, 0.4729, 0.6393], ["N", 0.6033, 0.9602, 0.8087], ["O", 0.4786, 0.4051, 0.7993], ["Ga", 0.8646, 0.0958, 0.7129], ["O", 0.8824, 0.0958, 0.8383], ["N", 0.3817, 0.8655, 0.9081], ["N", 0.3207, 0.1575, 0.6437], ["O", 0.0407, 0.3582, 0.9208], ["O", 0.5627, 0.2024, 0.7949], ["O", 0.818, 0.9012, 0.7021], ["Ta", 0.5411, 0.3687, 0.9341], ["Ga", 0.1605, 0.9436, 0.8272], ["Ga", 0.2186, 0.4726, 0.9364], ["O", 0.6365, 0.3314, 0.6416], ["N", 0.3669, 0.1648, 0.961], ["O", 0.4131, 0.8724, 0.696], ["Ga", 0.0037, 0.1859, 0.6557], ["O", 0.5197, 0.0058, 0.9601], ["Ta", 0.8835, 0.5111, 0.8682], ["O", 0.3139, 0.6308, 0.9569], ["O", 0.7218, 0.508, 0.8529], ["O", 0.8173, 0.6805, 0.7413], ["Ga", 0.3936, 0.9142, 0.8682], ["Ta", 0.332, 0.6128, 0.7746], ["O", 0.0277, 0.7868, 0.8109], ["Ga", 0.1554, 0.9951, 0.6602], ["Ta", 0.3621, 0.2115, 0.7197], ["Ta", 0.8785, 0.3344, 0.9368], ["O", 0.3491, 0.7914, 0.7736], ["N", 0.1343, 0.8271, 0.6448], ["Ga", 0.2665, 0.415, 0.8676], ["N", 0.6299, 0.6028, 0.6896], ["Ga", 0.6831, 0.0139, 0.9456], ["O", 0.6764, 0.3335, 0.9572], ["N", 0.2084, 0.0196, 0.9138], ["Ga", 0.4901, 0.1659, 0.658], ["Ta", 0.7483, 0.1401, 0.8299], ["O", 0.0049, 0.5829, 0.7698], ["Ga", 0.4226, 0.7212, 0.8988], ["Ta", 0.3531, 0.9748, 0.9362], ["Ta", 0.7192, 0.507, 0.7229], ["Ta", 0.728, 0.7265, 0.9298], ["Ta", 0.9882, 0.6568, 0.6641], ["N", 0.0026, 0.6933, 0.8829], ["O", 0.8296, 0.1732, 0.964], ["O", 0.9866, 0.5275, 0.6385], ["O", 0.2005, 0.3274, 0.9606], ["O", 0.8128, 0.6966, 0.9618], ["O", 0.0102, 0.02, 0.643], ["O", 0.0231, 0.204, 0.6929], ["N", 0.6791, 0.852, 0.645], ["O", 0.6929, 0.8603, 0.9584], ["O", 0.1135, 0.6429, 0.6913], ["Ga", 0.3213, 0.3282, 0.6547], ["O", 0.6628, 0.5402, 0.9145], ["O", 0.7419, 0.3836, 0.7456], ["O", 0.7557, 0.5355, 0.796], ["O", 0.7457, 0.1356, 0.9151], ["O", 0.6797, 0.7303, 0.8314], ["O", 0.5777, 0.0491, 0.8592], ["O", 0.1674, 0.3282, 0.6389], ["O", 0.7813, 0.286, 0.8587], ["O", 0.3991, 0.5743, 0.7419], ["O", 0.9579, 0.8012, 0.688], ["O", 0.4228, 0.7623, 0.8576], ["Ta", 0.4762, 0.9833, 0.785], ["O", 0.4298, 0.2319, 0.8439], ["Ga", 0.4506, 0.5285, 0.708], ["Ta", 0.217, 0.1683, 0.9426], ["N", 0.7146, 0.0911, 0.695], ["O", 0.2197, 0.8516, 0.9611], ["O", 0.8858, 0.8478, 0.909], ["O", 0.4526, 0.6381, 0.8038], ["O", 0.8282, 0.4117, 0.9052], ["Ta", 0.7644, 0.7766, 0.6704], ["Ga", 0.548, 0.0449, 0.7113], ["Ga", 0.7439, 0.3607, 0.7849], ["O", 0.328, 0.7168, 0.6378], ["O", 0.3425, 0.1753, 0.759], ["O", 0.2907, 0.5311, 0.8986], ["O", 0.5187, 0.4085, 0.7294], ["N", 0.4742, 0.1602, 0.6986], ["N", 0.254, 0.9639, 0.8626], ["Ga", 0.0311, 0.4079, 0.8144], ["O", 0.8065, 0.5036, 0.6882], ["N", 0.8448, 0.2829, 0.8012], ["Ta", 0.9337, 0.6871, 0.7788], ["O", 0.3313, 0.3367, 0.694], ["Ta", 0.9944, 0.9209, 0.724], ["Ta", 0.348, 0.1708, 0.8825], ["Ta", 0.2979, 0.7104, 0.677], ["O", 0.1983, 0.2216, 0.8719], ["O", 0.0561, 0.862, 0.7544], ["O", 0.186, 0.1245, 0.8134], ["O", 0.3252, 0.9973, 0.803]]}, "structure_after_r2scan": {"lattice_angstrom": [[9.567, 5.524, 0.0], [-9.567, 5.524, 0.0], [0.0, 0.0, 46.638]], "sites_fractional": [["Ga", 0.9958, 0.5027, 0.6005], ["Ga", 0.1634, 0.8284, 0.605], ["Ga", 0.9987, 0.9989, 0.6009], ["Ga", 0.1646, 0.3352, 0.5993], ["Ga", 0.3321, 0.6725, 0.6004], ["Ga", 0.3283, 0.1625, 0.6019], ["Ga", 0.4954, 0.498, 0.5997], ["Ga", 0.666, 0.8343, 0.6046], ["Ga", 0.4999, 0.0007, 0.6017], ["Ga", 0.6625, 0.3337, 0.6011], ["Ga", 0.8293, 0.6684, 0.6022], ["Ga", 0.8327, 0.1674, 0.5993], ["N", 0.1628, 0.6674, 0.5873], ["N", 0.3302, 0.9959, 0.5891], ["N", 0.1652, 0.1671, 0.5872], ["N", 0.3308, 0.5035, 0.5877], ["N", 0.5038, 0.8374, 0.588], ["N", 0.4944, 0.3294, 0.5871], ["N", 0.6621, 0.6678, 0.5883], ["N", 0.8321, 0.9984, 0.5877], ["N", 0.6661, 0.1692, 0.5876], ["N", 0.8272, 0.5003, 0.5876], ["N", 0.999, 0.8325, 0.5884], ["N", 0.9987, 0.3368, 0.5875], ["Ga", 0.1661, 0.6677, 0.5459], ["Ga", 0.3323, 0.9987, 0.5467], ["Ga", 0.1667, 0.1662, 0.5456], ["Ga", 0.3333, 0.501, 0.5456], ["Ga", 0.5018, 0.8345, 0.5463], ["Ga", 0.4991, 0.3323, 0.5456], ["Ga", 0.6668, 0.6679, 0.5463], ["Ga", 0.8328, 0.9986, 0.546], ["Ga", 0.6662, 0.1671, 0.5458], ["Ga", 0.8322, 0.5003, 0.5459], ["Ga", 0.0004, 0.8329, 0.5465], ["Ga", 0.9999, 0.3343, 0.5455], ["N", 0.0, 0.5, 0.5322], ["N", 0.1667, 0.8333, 0.5322], ["N", 0.0, 0.0, 0.5322], ["N", 0.1667, 0.3333, 0.5322], ["N", 0.3333, 0.6667, 0.5322], ["N", 0.3333, 0.1667, 0.5322], ["N", 0.5, 0.5, 0.5322], ["N", 0.6667, 0.8333, 0.5322], ["N", 0.5, 0.0, 0.5322], ["N", 0.6667, 0.3333, 0.5322], ["N", 0.8333, 0.6667, 0.5322], ["N", 0.8333, 0.1667, 0.5322], ["Ga", 0.0, 0.5, 0.4902], ["Ga", 0.1667, 0.8333, 0.4902], ["Ga", 0.0, 0.0, 0.4902], ["Ga", 0.1667, 0.3333, 0.4902], ["Ga", 0.3333, 0.6667, 0.4902], ["Ga", 0.3333, 0.1667, 0.4902], ["Ga", 0.5, 0.5, 0.4902], ["Ga", 0.6667, 0.8333, 0.4902], ["Ga", 0.5, 0.0, 0.4902], ["Ga", 0.6667, 0.3333, 0.4902], ["Ga", 0.8333, 0.6667, 0.4902], ["Ga", 0.8333, 0.1667, 0.4902], ["N", 0.1667, 0.6667, 0.4765], ["N", 0.3333, 1.0, 0.4765], ["N", 0.1667, 0.1667, 0.4765], ["N", 0.3333, 0.5, 0.4765], ["N", 0.5, 0.8333, 0.4765], ["N", 0.5, 0.3333, 0.4765], ["N", 0.6667, 0.6667, 0.4765], ["N", 0.8333, 1.0, 0.4765], ["N", 0.6667, 0.1667, 0.4765], ["N", 0.8333, 0.5, 0.4765], ["N", 0.0, 0.8333, 0.4765], ["N", 1.0, 0.3333, 0.4765], ["Ga", 0.1667, 0.6667, 0.4345], ["Ga", 0.3333, 1.0, 0.4345], ["Ga", 0.1667, 0.1667, 0.4345], ["Ga", 0.3333, 0.5, 0.4345], ["Ga", 0.5, 0.8333, 0.4345], ["Ga", 0.5, 0.3333, 0.4345], ["Ga", 0.6667, 0.6667, 0.4345], ["Ga", 0.8333, 1.0, 0.4345], ["Ga", 0.6667, 0.1667, 0.4345], ["Ga", 0.8333, 0.5, 0.4345], ["Ga", 0.0, 0.8333, 0.4345], ["Ga", 1.0, 0.3333, 0.4345], ["N", 0.0, 0.5, 0.4208], ["N", 0.1667, 0.8333, 0.4208], ["N", 0.0, 0.0, 0.4208], ["N", 0.1667, 0.3333, 0.4208], ["N", 0.3333, 0.6667, 0.4208], ["N", 0.3333, 0.1667, 0.4208], ["N", 0.5, 0.5, 0.4208], ["N", 0.6667, 0.8333, 0.4208], ["N", 0.5, 0.0, 0.4208], ["N", 0.6667, 0.3333, 0.4208], ["N", 0.8333, 0.6667, 0.4208], ["N", 0.8333, 0.1667, 0.4208], ["Ga", 0.0, 0.5, 0.3788], ["Ga", 0.1667, 0.8333, 0.3788], ["Ga", 0.0, 0.0, 0.3788], ["Ga", 0.1667, 0.3333, 0.3788], ["Ga", 0.3333, 0.6667, 0.3788], ["Ga", 0.3333, 0.1667, 0.3788], ["Ga", 0.5, 0.5, 0.3788], ["Ga", 0.6667, 0.8333, 0.3788], ["Ga", 0.5, 0.0, 0.3788], ["Ga", 0.6667, 0.3333, 0.3788], ["Ga", 0.8333, 0.6667, 0.3788], ["Ga", 0.8333, 0.1667, 0.3788], ["N", 0.1667, 0.6667, 0.3651], ["N", 0.3333, 1.0, 0.3651], ["N", 0.1667, 0.1667, 0.3651], ["N", 0.3333, 0.5, 0.3651], ["N", 0.5, 0.8333, 0.3651], ["N", 0.5, 0.3333, 0.3651], ["N", 0.6667, 0.6667, 0.3651], ["N", 0.8333, 1.0, 0.3651], ["N", 0.6667, 0.1667, 0.3651], ["N", 0.8333, 0.5, 0.3651], ["N", 0.0, 0.8333, 0.3651], ["N", 1.0, 0.3333, 0.3651], ["H", 0.3333, 1.0, 0.3433], ["H", 0.1667, 0.1667, 0.3433], ["H", 0.3333, 0.5, 0.3433], ["H", 0.5, 0.8333, 0.3433], ["H", 0.6667, 0.6667, 0.3433], ["H", 0.6667, 0.1667, 0.3433], ["H", 0.8333, 0.5, 0.3433], ["H", 0.0, 0.8333, 0.3433], ["H", 1.0, 0.3333, 0.3433], ["Ga", 0.9994, 0.4998, 0.0013], ["Ga", 0.1708, 0.8331, 0.0001], ["Ga", 0.0048, 0.0013, 0.9995], ["Ga", 0.1718, 0.3314, 0.0009], ["Ga", 0.3295, 0.6586, 0.9963], ["Ga", 0.3407, 0.1659, 0.0018], ["Ga", 0.501, 0.4971, 0.001], ["Ga", 0.6699, 0.833, 0.9995], ["Ga", 0.5021, 0.9997, 0.001], ["Ga", 0.6688, 0.3333, 0.998], ["Ga", 0.8319, 0.6683, 0.9996], ["Ga", 0.8374, 0.1678, 0.003], ["N", 0.1684, 0.6652, 0.0131], ["N", 0.3366, 0.9977, 0.0148], ["N", 0.1719, 0.1662, 0.0147], ["N", 0.3356, 0.4997, 0.0138], ["N", 0.4985, 0.8286, 0.0119], ["N", 0.5058, 0.3333, 0.0145], ["N", 0.6654, 0.6672, 0.0141], ["N", 0.8366, 0.9988, 0.0139], ["N", 0.668, 0.1677, 0.0141], ["N", 0.8319, 0.5012, 0.0133], ["N", 0.0032, 0.833, 0.0129], ["N", 0.0057, 0.3344, 0.0143], ["Ga", 0.1677, 0.6667, 0.0551], ["Ga", 0.3337, 0.9997, 0.0561], ["Ga", 0.1673, 0.1667, 0.0559], ["Ga", 0.3338, 0.5006, 0.0553], ["Ga", 0.4991, 0.8317, 0.0546], ["Ga", 0.5013, 0.3335, 0.0558], ["Ga", 0.6664, 0.6669, 0.0556], ["Ga", 0.8338, 0.9991, 0.0557], ["Ga", 0.6661, 0.1674, 0.0558], ["Ga", 0.8322, 0.5, 0.0552], ["Ga", 0.0005, 0.8333, 0.0551], ["Ga", 0.0015, 0.3339, 0.056], ["N", 0.0, 0.5, 0.0694], ["N", 0.1667, 0.8333, 0.0694], ["N", 0.0, 0.0, 0.0694], ["N", 0.1667, 0.3333, 0.0694], ["N", 0.3333, 0.6667, 0.0694], ["N", 0.3333, 0.1667, 0.0694], ["N", 0.5, 0.5, 0.0694], ["N", 0.6667, 0.8333, 0.0694], ["N", 0.5, 0.0, 0.0694], ["N", 0.6667, 0.3333, 0.0694], ["N", 0.8333, 0.6667, 0.0694], ["N", 0.8333, 0.1667, 0.0694], ["Ga", 0.0, 0.5, 0.1114], ["Ga", 0.1667, 0.8333, 0.1114], ["Ga", 0.0, 0.0, 0.1114], ["Ga", 0.1667, 0.3333, 0.1114], ["Ga", 0.3333, 0.6667, 0.1114], ["Ga", 0.3333, 0.1667, 0.1114], ["Ga", 0.5, 0.5, 0.1114], ["Ga", 0.6667, 0.8333, 0.1114], ["Ga", 0.5, 0.0, 0.1114], ["Ga", 0.6667, 0.3333, 0.1114], ["Ga", 0.8333, 0.6667, 0.1114], ["Ga", 0.8333, 0.1667, 0.1114], ["N", 0.1667, 0.6667, 0.1251], ["N", 0.3333, 1.0, 0.1251], ["N", 0.1667, 0.1667, 0.1251], ["N", 0.3333, 0.5, 0.1251], ["N", 0.5, 0.8333, 0.1251], ["N", 0.5, 0.3333, 0.1251], ["N", 0.6667, 0.6667, 0.1251], ["N", 0.8333, 1.0, 0.1251], ["N", 0.6667, 0.1667, 0.1251], ["N", 0.8333, 0.5, 0.1251], ["N", 0.0, 0.8333, 0.1251], ["N", 1.0, 0.3333, 0.1251], ["Ga", 0.1667, 0.6667, 0.1671], ["Ga", 0.3333, 1.0, 0.1671], ["Ga", 0.1667, 0.1667, 0.1671], ["Ga", 0.3333, 0.5, 0.1671], ["Ga", 0.5, 0.8333, 0.1671], ["Ga", 0.5, 0.3333, 0.1671], ["Ga", 0.6667, 0.6667, 0.1671], ["Ga", 0.8333, 1.0, 0.1671], ["Ga", 0.6667, 0.1667, 0.1671], ["Ga", 0.8333, 0.5, 0.1671], ["Ga", 0.0, 0.8333, 0.1671], ["Ga", 1.0, 0.3333, 0.1671], ["N", 0.0, 0.5, 0.1808], ["N", 0.1667, 0.8333, 0.1808], ["N", 0.0, 0.0, 0.1808], ["N", 0.1667, 0.3333, 0.1808], ["N", 0.3333, 0.6667, 0.1808], ["N", 0.3333, 0.1667, 0.1808], ["N", 0.5, 0.5, 0.1808], ["N", 0.6667, 0.8333, 0.1808], ["N", 0.5, 0.0, 0.1808], ["N", 0.6667, 0.3333, 0.1808], ["N", 0.8333, 0.6667, 0.1808], ["N", 0.8333, 0.1667, 0.1808], ["Ga", 0.0, 0.5, 0.2228], ["Ga", 0.1667, 0.8333, 0.2228], ["Ga", 0.0, 0.0, 0.2228], ["Ga", 0.1667, 0.3333, 0.2228], ["Ga", 0.3333, 0.6667, 0.2228], ["Ga", 0.3333, 0.1667, 0.2228], ["Ga", 0.5, 0.5, 0.2228], ["Ga", 0.6667, 0.8333, 0.2228], ["Ga", 0.5, 0.0, 0.2228], ["Ga", 0.6667, 0.3333, 0.2228], ["Ga", 0.8333, 0.6667, 0.2228], ["Ga", 0.8333, 0.1667, 0.2228], ["N", 0.1667, 0.6667, 0.2365], ["N", 0.3333, 1.0, 0.2365], ["N", 0.1667, 0.1667, 0.2365], ["N", 0.3333, 0.5, 0.2365], ["N", 0.5, 0.8333, 0.2365], ["N", 0.5, 0.3333, 0.2365], ["N", 0.6667, 0.6667, 0.2365], ["N", 0.8333, 1.0, 0.2365], ["N", 0.6667, 0.1667, 0.2365], ["N", 0.8333, 0.5, 0.2365], ["N", 0.0, 0.8333, 0.2365], ["N", 1.0, 0.3333, 0.2365], ["H", 0.3333, 1.0, 0.2583], ["H", 0.1667, 0.1667, 0.2583], ["H", 0.3333, 0.5, 0.2583], ["H", 0.5, 0.8333, 0.2583], ["H", 0.6667, 0.6667, 0.2583], ["H", 0.6667, 0.1667, 0.2583], ["H", 0.8333, 0.5, 0.2583], ["H", 0.0, 0.8333, 0.2583], ["H", 1.0, 0.3333, 0.2583], ["N", 0.8098, 0.663, 0.6429], ["O", 0.5483, 0.0373, 0.7495], ["O", 0.5093, 0.4764, 0.9621], ["O", 0.3484, 0.606, 0.6876], ["O", 0.966, 0.4679, 0.963], ["O", 0.0013, 0.9487, 0.8541], ["Ga", 0.681, 0.0206, 0.6585], ["O", 0.5833, 0.7462, 0.9098], ["N", 0.349, 0.3044, 0.9139], ["O", 0.0406, 0.0342, 0.9613], ["Ga", 0.6435, 0.179, 0.888], ["N", 0.4974, 0.1879, 0.9061], ["Ta", 0.3726, 0.2045, 0.8031], ["O", 0.1393, 0.4579, 0.785], ["O", 0.9456, 0.0594, 0.7432], ["Ga", 0.532, 0.7809, 0.8274], ["Ga", 0.6499, 0.4955, 0.6574], ["O", 0.5332, 0.0391, 0.6414], ["Ga", 0.0553, 0.1416, 0.8424], ["Ta", 0.5851, 0.5274, 0.8298], ["Ta", 0.0421, 0.875, 0.8871], ["O", 0.4368, 0.4868, 0.8537], ["O", 0.1141, 0.3411, 0.8397], ["O", 0.1831, 0.0502, 0.7022], ["O", 0.993, 0.5187, 0.8391], ["O", 0.8445, 0.163, 0.6388], ["O", 0.479, 0.4702, 0.6392], ["N", 0.5848, 0.9521, 0.8085], ["O", 0.4662, 0.3995, 0.7991], ["Ga", 0.8471, 0.0882, 0.7144], ["O", 0.8662, 0.0881, 0.8395], ["N", 0.3742, 0.862, 0.9077], ["N", 0.32, 0.1554, 0.6439], ["O", 0.0345, 0.3495, 0.9209], ["O", 0.5479, 0.1943, 0.7951], ["O", 0.7989, 0.8855, 0.7057], ["Ta", 0.5328, 0.3651, 0.9344], ["Ga", 0.1452, 0.9384, 0.827], ["Ga", 0.2133, 0.4669, 0.9364], ["O", 0.636, 0.3333, 0.6415], ["N", 0.3613, 0.1653, 0.9611], ["O", 0.4011, 0.8915, 0.6942], ["Ga", 0.0002, 0.1717, 0.655], ["O", 0.5132, 0.0026, 0.9601], ["Ta", 0.8716, 0.5056, 0.868], ["O", 0.3048, 0.6234, 0.9577], ["O", 0.7087, 0.504, 0.8543], ["O", 0.7786, 0.6439, 0.7442], ["Ga", 0.3791, 0.9066, 0.8674], ["Ta", 0.3054, 0.6059, 0.7735], ["O", 0.0103, 0.7894, 0.8089], ["Ga", 0.155, 0.9899, 0.6602], ["Ta", 0.3595, 0.2168, 0.7197], ["Ta", 0.8724, 0.3282, 0.9363], ["O", 0.3305, 0.789, 0.7729], ["N", 0.139, 0.822, 0.6462], ["Ga", 0.256, 0.4077, 0.8682], ["N", 0.6186, 0.595, 0.6897], ["Ga", 0.6749, 0.0082, 0.9451], ["O", 0.6683, 0.3305, 0.9576], ["N", 0.2019, 0.0151, 0.914], ["Ga", 0.4905, 0.1682, 0.6581], ["Ta", 0.7324, 0.1309, 0.83], ["O", 0.9997, 0.5887, 0.7681], ["Ga", 0.4155, 0.7177, 0.8984], ["Ta", 0.3473, 0.9718, 0.9356], ["Ta", 0.698, 0.4858, 0.723], ["Ta", 0.721, 0.7231, 0.93], ["Ta", 0.9794, 0.6514, 0.6655], ["N", 0.9883, 0.6886, 0.8829], ["O", 0.8221, 0.1673, 0.9637], ["O", 0.9835, 0.529, 0.6391], ["O", 0.1944, 0.3228, 0.961], ["O", 0.8077, 0.6944, 0.9619], ["O", 0.0131, 0.0149, 0.6414], ["O", 0.0063, 0.1495, 0.6923], ["N", 0.6792, 0.8535, 0.6461], ["O", 0.6862, 0.8567, 0.9589], ["O", 0.1075, 0.6453, 0.6923], ["Ga", 0.3183, 0.3238, 0.6548], ["O", 0.6566, 0.5368, 0.915], ["O", 0.7219, 0.3636, 0.7458], ["O", 0.7476, 0.5235, 0.7975], ["O", 0.7345, 0.1315, 0.9149], ["O", 0.6606, 0.7184, 0.8284], ["O", 0.5636, 0.0441, 0.8592], ["O", 0.1623, 0.3225, 0.6397], ["O", 0.7685, 0.2806, 0.8586], ["O", 0.3812, 0.5673, 0.7422], ["O", 0.9565, 0.8132, 0.687], ["O", 0.4123, 0.7568, 0.8577], ["Ta", 0.4606, 0.9777, 0.7843], ["O", 0.4201, 0.2284, 0.8437], ["Ga", 0.4394, 0.5318, 0.708], ["Ta", 0.2095, 0.1628, 0.9423], ["N", 0.7091, 0.0939, 0.695], ["O", 0.2175, 0.8522, 0.9615], ["O", 0.8799, 0.848, 0.9099], ["O", 0.4206, 0.6309, 0.8034], ["O", 0.8228, 0.4086, 0.9052], ["Ta", 0.7576, 0.7721, 0.6718], ["Ga", 0.5439, 0.0541, 0.7116], ["Ga", 0.7298, 0.3504, 0.7853], ["O", 0.3307, 0.719, 0.6374], ["O", 0.3312, 0.1686, 0.7582], ["O", 0.2823, 0.5276, 0.8988], ["O", 0.5019, 0.4094, 0.7314], ["N", 0.4864, 0.1824, 0.6988], ["N", 0.2408, 0.9588, 0.8623], ["Ga", 0.0173, 0.3992, 0.8152], ["O", 0.8055, 0.5078, 0.6885], ["N", 0.8312, 0.2748, 0.8019], ["Ta", 0.9155, 0.6798, 0.7778], ["O", 0.321, 0.34, 0.6941], ["Ta", 0.9955, 0.9472, 0.7215], ["Ta", 0.3387, 0.1652, 0.8824], ["Ta", 0.2914, 0.7253, 0.6759], ["O", 0.1875, 0.2136, 0.8725], ["O", 0.0191, 0.8531, 0.7506], ["O", 0.1735, 0.1216, 0.8137], ["O", 0.3105, 0.9927, 0.803]]}, "definitions": "The barrier for holes is the channel's valence edge less the insulator's, and that for electrons is the insulator's conduction edge less the channel's. By our own rule, the glass's valence edge passes over one filled level for every 20 anions, which in oxides usually puts it 0.2 to 0.7 eV under the highest, and with nitrogen can put it further. Its conduction edge passes over up to as many empty levels that are spread over fewer than ten atoms.", "run_times": ["r²SCAN and HSE06 on the channel's crystal (4 atoms): 11 s on 16 vCPUs (Intel Xeon).", "melt, quench and vibrations of the glass with PET-MAD, 6 runs (107 atoms): 861 to 2,246 s each on 4 vCPUs (AMD EPYC, Intel Xeon).", "r²SCAN relaxation of the glass in the DFT code, 6 runs (107 atoms): 145 to 1,886 s each on 16 vCPUs (AMD EPYC).", "levels of the glass in the DFT code, once with HSE06 and twice with dielectric-dependent PBE0, 6 runs (107 atoms): 310 to 446 s each on 16 vCPUs (AMD EPYC, Intel Xeon).", "melt and quench of the insulator on the channel with PET-MAD, 10 runs (289 atoms): 1,033 to 3,364 s each on 16 vCPUs (AMD EPYC).", "r²SCAN relaxation of the stack in the DFT code, 10 runs (379 atoms): 379 to 850 s each on 16 vCPUs (AMD EPYC, Intel Xeon)."]}